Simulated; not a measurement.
{"formula": "CaAlF5", "space_group": "P2_1/c", "property": "effective masses", "method": {"name": "r²SCAN without spin–orbit coupling or phonons, as the bare bands' conductivity masses, averaged over each edge's carriers at 300 K", "program": "The DFT code and BoltzTraP2 26.3.1", "known_error": "We have no test on bands as narrow as its holes', whose masses depend strongly on the functional, and whose real carriers often hop as small polarons, while in our tests the electrons' masses of 12 semiconductors were 8% off HSE06's."}, "notes": ["A carrier's mass is the harmonic mean over directions.", "The distance to the next band is the least at one k-point, among the states within 0.1 eV of the edge.", "The remaining notes are on the crystal's structure and ground state.", "The gap of a halide in r²SCAN is typically 25 to 35% too narrow, by our tests."], "values": {"electron_mass_mₑ": 0.58, "electron_masses_by_direction_mₑ": {"along c": 0.57, "along b": 0.58, "normal to the bc plane": 0.59}, "electron_density_of_states_mass_mₑ": 0.58, "effective_density_of_conduction_states_at_300_K_per_cm3": 1.1e+19, "conduction_bottom_at": "Γ", "distance_to_the_next_conduction_band_eV": 1.28, "hole_mass_mₑ": 14, "hole_masses_by_direction_mₑ": {"at 4° from the normal to the bc plane": 6.5, "along b": 28, "at 4° from c": 50}, "hole_density_of_states_mass_mₑ": 14, "effective_density_of_valence_states_at_300_K_per_cm3": 1.3e+21, "valence_top_at": "Γ", "distance_to_the_next_valence_band_eV": 0.0}, "structure": {"cell": {"a": 5.334, "b": 9.83, "c": 7.305, "beta": 109.8}, "sites": [["Ca", "4e", 0.0297, 0.0199, 0.2552], ["Al", "4e", 0.3952, 0.247, 0.5996], ["F", "4e", 0.1182, 0.1265, 0.5562], ["F", "4e", 0.1518, 0.1184, 0.0089], ["F", "4e", 0.3418, 0.6383, 0.3616], ["F", "4e", 0.3634, 0.212, 0.341], ["F", "4e", 0.3879, 0.6092, 0.8159]], "relaxed_in": "r²SCAN", "starting_structure": "a calculated one from the Materials Project"}, "ground_state": {"method": "r²SCAN", "program": "dft", "energy_above_hull_meV_per_atom": 7, "magnetic_order": "none"}, "run_times": {"this_property": ["r²SCAN single point with band energies, 5 runs (28 atoms, 36 k-points): from 13 s (bands at 52 k-points) to 25 s (bands at 320 k-points) on 16 vCPUs (AMD EPYC), summing to 1.7 min.", "BoltzTraP2, band interpolation and Boltzmann transport (28 atoms, 9 bands, 412 irreducible k-points): 5 s on 4 vCPUs (AMD EPYC).", "Together these used 28 vCPU-minutes."]}}